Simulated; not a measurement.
{"formula": "ZrBe13", "space_group": "Fm-3c", "property": "Bader charges", "method": {"name": "r²SCAN, with Bader's analysis of the density", "program": "our DFT code", "known_error": "In our tests on over 100 crystals, our DFT code's and VASP's mean charges of an element differed by 0.01 e in the median, and by about 0.3 e at most, in perchlorates, where our DFT code's match a calculation with all the electrons."}, "notes": ["Sites are numbered by element in the order of the structure's list, and are given only where an element's atoms differ by 0.05 e or more.", "A Bader charge is not an oxidation state: in a salt it's usually smaller, and in an alloy it also counts how the atoms share the space.", "Our own script averages the atoms' charges, and gives any maximum of the density on a bond between two like atoms of a non-metal or metalloid to those atoms.", "Electrons between the atoms, as in an electride, count as an atom's unless the density has a maximum there."], "values": {"mean_charges_e": {"Zr": 1.53, "Be": -0.12}, "charges_of_unlike_sites_e": {"Be1": -7.58, "Be2": 0.5}, "mean_basin_volumes_Å3": {"Zr": 14.6, "Be": 8.5}}, "structure": {"cell": {"a": 9.993}, "sites": [["Zr", "8a", 0.25, 0.25, 0.25], ["Be", "8b", 0, 0, 0], ["Be", "96i", 0, 0.1155, 0.1774]], "relaxed_in": "r²SCAN", "starting_structure": "a calculated one from the Materials Project"}, "ground_state": {"method": "r²SCAN", "program": "our DFT code", "energy_above_hull_meV_per_atom": 0, "magnetic_order": "none"}, "run_times": {"this_property": ["Our DFT code, r²SCAN single point with Bader charges (28 atoms, 7×7×7 k-mesh): 7.0 min on 4 vCPUs (AMD EPYC)."]}}